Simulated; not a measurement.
{"formula": "VPd3Cu2", "space_group": "P4/mmm", "property": "magnetic moments under pressure", "method": {"name": "r²SCAN, from cells of slightly less and more volume with the shape and atoms relaxed, at 0 K", "program": "dft", "known_error": "In our tests of r²SCAN on three strongly magnetic metals, the net moment's fall with pressure was within 12% of the measured one in two of them, but three times too small in YFe₂, and in 29 crystals whose d ln m/d ln V was 1 or more, another meta-GGA found no magnetic order in half, and typically differed by a factor of two in the rest."}, "notes": ["The remaining notes are on the crystal's structure and ground state.", "r²SCAN can give a metal moments that are too large, or that the real one lacks, and can choose the wrong order."], "caution": "The crystal's structure or ground state is in some doubt; see the notes after the results.", "structure": {"cell": {"a": 2.791, "c": 10.522}, "sites": [["V", "1a", 0, 0, 0], ["Pd", "1d", 0.5, 0.5, 0.5], ["Pd", "2h", 0.5, 0.5, 0.1731], ["Cu", "2g", 0, 0, 0.3399]], "relaxed_in": "r²SCAN", "starting_structure": "a calculated one from the Alexandria database"}, "values": {"log_moment_slope_with_log_volume": 1.74, "hydrostatic_bulk_modulus_GPa": 169}, "ground_state": {"method": "r²SCAN", "program": "dft", "energy_above_hull_meV_per_atom": 30, "magnetic_order": "antiferromagnetic"}, "notes_on_the_results": {"notes": ["With 2% less and more volume (steps of 0.02 in ln V), and the shape and atoms relaxed, in the same magnetic order, the pressure changes by +3.55 and −3.20 GPa, which is a bulk modulus of 169 GPa. Each 1% of volume changes a by 0.35% and c by 0.30%.", "The integral of the spin density's size, which is 0.36 μB per atom, changes by −3.63% when squeezed and by +3.35% when stretched, so d ln m/d ln V is 1.74.", "The remaining notes are on the crystal's structure and ground state.", "In its magnetic order, a distortion strains the crystal by up to 0.5%, which is averaged out in the structure that is given."]}, "run_times": {"this_property": ["r²SCAN relaxation in a fixed cell, 8 runs (12 atoms, 546 k-points, spin-polarised): from 22 s (1 step) to 86 s (3 steps) on 16 vCPUs, summing to 5.6 min."]}}